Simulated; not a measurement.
{"formula": "Cr3Pt", "space_group": "Pm-3n", "property": "surface energy and work function", "of": {"face": "(1 0 0)", "terminations": ["Cr2Pt, with Cr at 1.20 Å beneath it as cut", "Cr, with Cr2Pt at 1.20 Å beneath it as cut"]}, "method": {"name": "r²SCAN on a slab", "program": "dft", "known_error": "In our r²SCAN tests on four faces of Fe and Ni, work functions were 0.25 to 1.0 eV too low, and Fe's mean surface energy matched measurement; other magnets' are untested."}, "notes": ["The slab was started in the crystal's magnetic order, and no other was tried at the face.", "The surface stress is rough: in our test on one face of a metal, it went from 0.8 to 1.9 N/m with the mesh and the thickness.", "The moments are sizes, for each element's outermost atoms, however deep those lie. Each is within a sphere whose radius is about 0.4 of its atom's shortest bond, so a change in that bond at the face changes the value by that alone.", "The cut breaks 38.8 Cr–Cr (2.41 to 2.96 Å) and 25.9 Cr–Pt (2.68 to 2.71 Å) bonds per nm², for the two new faces together.", "The slab's two sides differ, so its energy and stress are their means, and any pair of numbers is in the order of the terminations.", "The slab is bare and stoichiometric. A learned potential (PET-OMat) chose its cut and starting positions, from which r²SCAN relaxed it, with its middle held. A reconstruction may have been missed, and no other thickness was tried.", "The values leave out spin–orbit coupling.", "The remaining notes are on the crystal's structure and ground state.", "r²SCAN puts the magnetic metals Cr, Fe and Co too low in energy beside many of their compounds, so one that has been made can seem unstable, most of all where that element is among its competing phases.", "r²SCAN can give a metal moments that are too large, or that the real one lacks, and can choose the wrong order.", "r²SCAN's large moments on Cr made several metals' volumes over 5% too large in our tests."], "caution": "The crystal's structure or ground state is in some doubt; see the notes after the results.", "values": {"mean_surface_energy_J_per_m2": 2.13, "work_function_eV": [4.57, 3.86], "mean_tensile_surface_stress_averaged_over_directions_N_per_m": -0.4, "outer_atoms_move_out_from_slab_middle_A": [{"Cr": {"least": -0.12, "greatest": 0.05}, "Pt": -0.04}, {"Cr": 0.08}], "moment_within_spheres_of_topmost_atoms_μB": [{"Cr": 3.16}, {"Cr": 3.51}], "their_moment_within_spheres_in_the_crystal_μB": [{"Cr": 2.64}, {"Cr": 2.64}]}, "structure": {"cell": {"a": 4.815}, "sites": [["Cr", "6c", 0.25, 0, 0.5], ["Pt", "2a", 0, 0, 0]], "relaxed_in": "r²SCAN", "starting_structure": "a measured one from the Crystallography Open Database", "slab": {"atoms": 24, "thickness_A": 14.4, "surface_cell": {"a": 4.81, "b": 4.81, "gamma": 90.3}}}, "ground_state": {"method": "r²SCAN", "program": "dft", "energy_above_hull_meV_per_atom": 93, "magnetic_order": "antiferromagnetic"}, "notes_on_the_results": {"notes": ["Another cut of this face gives 2.13 J/m².", "The remaining notes are on the crystal's structure and ground state.", "Its volume ends 7% larger than in the measured structure from which it began, which is beyond the usual error.", "In its magnetic order, a distortion strains the crystal by up to 0.5% and shifts atoms by up to 0.02 Å, which is averaged out in the structure that is given."]}, "run_times": {"this_property": ["The learned potential PET-OMat, first guess at the structure, which DFT may not use (8 atoms): 7 s on 4 vCPUs (Intel Xeon).", "The learned potential PET-OMat, screening and relaxations of candidate slabs, 3 runs (at most 96 atoms): from 48 s (1 face) to 1.7 min (8 faces) on 16 vCPUs (Intel Xeon), summing to 3.5 min.", "r²SCAN relaxation in a fixed cell, 6 runs (spin-polarised, cell with vacuum): from 2.1 min (24 atoms, 48 k-points, 6 steps) to 7.2 min (64 atoms, 24 k-points, 6 steps) on 16 vCPUs (AMD EPYC), summing to 28 min.", "r²SCAN single point, 11 runs (spin-polarised): from 40 s (8 atoms, 1,536 k-points) to 4.2 min (48 atoms, 48 k-points, cell with vacuum) on 16 vCPUs (AMD EPYC), summing to 26 min.", "r²SCAN single point (64 atoms, 40 k-points, spin-polarised, cell with vacuum): 4.2 min on 32 vCPUs (AMD EPYC).", "Together these used 17 vCPU-hours.", "These runs were for 6 cuts of its faces together."]}}